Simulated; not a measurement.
{"formula": "AcHF4", "space_group": "Cmcm", "property": "spin–orbit splittings at the band edges", "method": {"name": "r²SCAN with spin–orbit coupling", "program": "dft", "known_error": "In our tests on 11 semiconductors with no atom heavier than tellurium, r²SCAN's split-off energies were typically 5% under the measured ones (in Carrier and Wei, arXiv:cond-mat/0403409), while its gaps are usually too narrow, and its spin splittings have had only one test against measurement (Sakano et al., arXiv:1205.3005)."}, "notes": ["The bands, and so the gap, were made self-consistent with spin–orbit coupling, with no atom moved.", "The crystal has an inversion, which with time reversal keeps every level twofold, so no band's spins are split.", "Coordinates of k are in the reciprocal axes of the conventional cell.", "The remaining notes are on the crystal's structure and ground state.", "The gap of a halide in r²SCAN is typically 25 to 35% too narrow, by our tests.", "With spin–orbit coupling a gap in r²SCAN is usually too narrow, so it needn't be nearer the real one than the gap without."], "structure": {"cell": {"a": 4.053, "b": 12.926, "c": 7.344}, "sites": [["Ac", "4c", 0, 0.2283, 0.25], ["H", "4c", 0, 0.9558, 0.25], ["F", "4c", 0, 0.0363, 0.25], ["F", "4c", 0, 0.8588, 0.25], ["F", "8f", 0, 0.3184, 0.5532]], "relaxed_in": "r²SCAN", "starting_structure": "a calculated one from the Alexandria database"}, "values": {"r²SCAN_gap_without_the_coupling_eV": 8.03, "r²SCAN_gap_with_the_coupling_eV": 7.89, "valence_top_at": "zone-boundary point k = (0, 1, 0)", "conduction_bottom_at": "Γ", "valence_spin_splitting_meV": 0, "valence_spin_splitting_coefficient_α_eV_Å": 0, "conduction_spin_splitting_meV": 0, "conduction_spin_splitting_coefficient_α_eV_Å": 0}, "ground_state": {"method": "r²SCAN", "program": "dft", "energy_above_hull_meV_per_atom": 67, "magnetic_order": "none"}, "notes_on_the_results": {"notes": ["Without the coupling, neither edge is a threefold level that lies clear of the other bands, so no split-off energy is given.", "The remaining notes are on the crystal's structure and ground state.", "The crystal's relaxation began in space group P2_1/m with 12 atoms in the primitive cell, and ended within 0.03 Å of the higher symmetry of space group Cmcm."]}, "run_times": {"this_property": ["r²SCAN+SOC single point with band energies (12 atoms, 60 k-points, with a search for the band edges over many further k-points): 2.5 min on 16 vCPUs (Intel Xeon)."]}}